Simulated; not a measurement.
{"formula": "Ca2Cu3AgSb4", "space_group": "P-4m2", "property": "orbital make-up of the electronic states", "method": {"name": "r²SCAN, with Löwdin's projections of the states", "program": "our DFT code", "known_error": "In our tests on 61 crystals, our DFT code and VASP agreed within 0.05 eV on a centre and 1 point on a share nine times in ten, but another choice of orbitals often changes a share by 10 to 60% of itself, and typically moves a centre by 0.1 eV, or by 0.3 for an early metal's d and 0.7 for a metal's p."}, "notes": ["Our DFT code projects the states on free atoms' orbitals, made orthogonal by Löwdin's method, and our own script averages over energy, so counts and shares are approximate.", "A shell's centre is the mean energy of the middle 80% of its filled states, over all its element's atoms, and its marks are the means around their 10% and 90% points. Its count includes its share of the bonds, so a formally empty shell has one too.", "Energies are from the Fermi level, and states are counted down to −12 eV, or −17 for Sb 5s and Sb 5p. A shell may have gaps between its marks, so its centre is a mean and needn't be a level. Weight in a distant band can pull a mark far out, and the centre too.", "Densities of states are of both spins, and are converged to about 5%, except beside narrow peaks and in dips. Those at the Fermi level are averaged over about 0.1 eV, so beside a steep edge they take in its tail.", "The rest of the states lies in shells that aren't named, such as most elements' outer s, or in no orbital, as between the atoms. Most metals' empty p shells aren't projected on, so their neighbours' counts and shares take in part of that weight.", "The empty d shell of Ca is projected on for the shares, and not for the counts.", "The d shell of Ca is wide enough to take in part of the neighbours' states, so its weight at the Fermi level can be too high.", "These states are calculated without spin–orbit coupling, which would split Sb 5p."], "structure": {"cell": {"a": 4.484, "c": 11.134}, "sites": [["Ca", "2g", 0, 0.5, 0.2379], ["Cu", "1a", 0, 0, 0], ["Cu", "2g", 0, 0.5, 0.6318], ["Ag", "1b", 0.5, 0.5, 0], ["Sb", "1c", 0.5, 0.5, 0.5], ["Sb", "1d", 0, 0, 0.5], ["Sb", "2g", 0, 0.5, 0.8569]], "relaxed_in": "r²SCAN", "starting_structure": "a calculated one from the Alexandria database"}, "values": {"filled_shells": {"Cu 3d": {"electrons_per_atom": 9.8, "centre_eV": -3.25, "lower_mark_eV": -4.2, "upper_mark_eV": -2.1}, "Ag 4d": {"electrons_per_atom": 9.8, "centre_eV": -5.26, "lower_mark_eV": -5.8, "upper_mark_eV": -3.7}, "Sb 5s": {"electrons_per_atom": 1.8, "centre_eV": -9.67, "lower_mark_eV": -11.6, "upper_mark_eV": -3.7}, "Sb 5p": {"electrons_per_atom": 4.1, "centre_eV": -3.3, "lower_mark_eV": -6.1, "upper_mark_eV": -0.8}}, "states_at_the_fermi_level_per_eV_per_atom": 0.25, "mean_states_per_eV_per_atom_in_ranges_from_the_fermi_level": {"−1.5 to 0 eV": 0.41, "−0.3 to 0 eV": 0.27, "0 to 0.3 eV": 0.21, "0 to 1.5 eV": 0.17}, "shares_at_the_fermi_level_percent": {"Sb 5p": 61, "Cu 3d": 13, "Ca 3d": 11, "Sb 5s": 5, "Ag 4d": 3, "the rest": 6}, "states_at_the_fermi_level_per_eV_per_atom_of_its_element": {"Ca 3d": 0.14, "Cu 3d": 0.11, "Ag 4d": 0.074, "Sb 5s": 0.034, "Sb 5p": 0.39}}, "ground_state": {"method": "r²SCAN", "program": "our DFT code", "energy_above_hull_meV_per_atom": 61, "magnetic_order": "none"}, "notes_on_the_results": {"notes": ["Within 1.5 eV of the Fermi level the density of states, per eV and atom and averaged over about 0.1 eV, is highest (0.64) at the lower end of that range. Within 1.5 eV of the Fermi level it is lowest (0.092) at +0.75 eV."]}, "run_times": {"this_property": ["Our DFT code, r²SCAN single point with density of states, 2 runs (10 atoms, 256 k-points, 1,350-point k-mesh for the density of states): 24 s each on 16 vCPUs (AMD EPYC).", "Of these, the runs added for the analysis of the shells (methods run: r²SCAN) used 6.4 vCPU-minutes.", "Of these, the runs added for the analysis of the Fermi level (methods run: r²SCAN) used 6.4 vCPU-minutes.", "A calculation may also rest on runs that weren't added for it."]}}